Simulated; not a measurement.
{"material": "R-3m PdCoO₂(01-12) on Pnma PtSi(100)", "family": "joints between two conductors", "design": {"substrate": "PtSi", "film": "PdCoO2", "fit": 1}, "method": "One abrupt interface between two stoichiometric slabs in vacuum, at 0 K, with the film strained to the substrate. Indices are on the axes of each space group's standard setting. Each crystal was relaxed beforehand in r²SCAN+rVV10 in VASP. The learned potential PET-MAD ranked its faces and endings, and with D3 chose the arrangement, and but for magnetic metals and some other magnets set the film's thinning and inner displacements and each slab's far face, which DFT holds as they are. r²SCAN+rVV10 in our DFT code (PAW, 480 eV, dipole correction) relaxed up to 6 Å on each side of the interface, and the same atoms of each slab alone, for up to three pairs of endings. The values are those of the pair with the highest work of separation less the cost of its two cuts, which is the potential's less what the bare slabs gain in DFT.", "check_against_measurements": {"summary": "The works were compared with published values for 30 pairs. The 6 pairs of solid elements, whose values rest on estimated surface energies, were 0.27 J/m² off (root mean square), but the 24 of a metal on a carbide, nitride or boride, mostly measured as liquid drops and then raised by 28% (the median by which the solid metals' calculated surface energies exceed their liquids' measured surface tensions), were 1.3 J/m² too high on average, and their differences hardly beat predicting none (1.15 against 1.26 J/m²). The work functions of 41 faces, nearly all of elements, were 0.31 eV off, and 0.11 eV too low on average. Works between other compounds, and the distance, are unchecked. About a fifth of the library was added after this comparison: most of its magnets, ordered alloys and semimetals, every crystal of over 24 atoms, and those with Pr, Nd or a noble gas.", "properties": {"work of separation": {"bar": "missed, with an error in a change of 1.18 J/m², against a bar of 0.45 and 1.44 for predicting no change", "least_change_taken_as_resolved": "1.45 J/m²"}, "contact potential": {"bar": "missed, with an error in a change of 0.41 eV, against a bar of 0.30 and 0.82 for predicting no change", "least_change_taken_as_resolved": "0.45 eV"}}}, "warnings": ["Nothing tests how far the two crystals would react in time, or whether this interface could be grown. Other faces, endings or oxygen contents can give very different values."], "substrate": {"formula": "PtSi", "space_group": "Pnma", "lattice_lengths_A": [5.611, 3.606, 5.932], "face": "(100)", "cells_in_the_ending": 1, "outer_planes_before_relaxing": "Si, Pt₂ at 1.0 Å, Si at 2.0 Å, Si at 2.8 Å", "on_the_relaxed_bare_face": "each element's outermost atom lies at a depth of 0.0 Å for Si and 0.8 Å for Pt", "bare_work_function_eV": 5.11}, "film": {"formula": "PdCoO2", "space_group": "R-3m", "lattice_lengths_A": [2.817, 2.817, 17.74], "face": "(01-12)", "cells_in_the_ending": 1, "outer_planes_before_relaxing": "O, PdCo at 0.5 Å, O at 1.1 Å, O at 2.4 Å", "on_the_relaxed_bare_face": "each element's outermost atom lies at a depth of 0.0 Å for O, 0.6 Å for Co and 0.6 Å for Pd", "note": "The lattice lengths are the unstrained crystal's, and the bare levels the strained film's.", "bare_work_function_eV": 5.12}, "fit": "4 cells of PdCoO₂(01-12) on 3 of PtSi(100), with [01-1-1] along [001], in 64.2 Å² and 140 atoms; the film is strained by −3.3% and −4.0% in the plane and +3.4% along its normal", "values": {"work_of_separation_J_per_m2": 2.17, "shortest_distance_across_A": 1.69, "contact_potential_eV": 0.02}, "standard_errors": {}, "definitions": {"work_of_separation_J_per_m2": "The energy to part the interface into two relaxed slabs, with the film still strained.", "shortest_distance_across_A": "The shortest distance between an atom of the substrate and one of the film.", "contact_potential_eV": "The film's work function less the substrate's, on the bare faces that join."}, "search": ["the learned potential PET-MAD, with D3's dispersion, relaxed 32 placings, and has a work of separation of 2.28 J/m² for this one", "PtSi ends, before relaxing and in one cell of its face, in Si, Pt₂ at 1.0 Å, Si at 2.0 Å, Si at 2.8 Å", "PdCoO₂ ends, before relaxing and in one cell of its face, in O, PdCo at 0.5 Å, O at 1.1 Å, O at 2.4 Å"], "other_endings": [], "bonding": "shortest distance across 1.69 Å (O–Si, the film's atom first); contacts within 1.17 times their covalent radii and 0.7 Å of both atoms' shortest: O–Si 6.2 per nm² at 1.69–1.78 Å, Co–Si 1.6 per nm² at 2.48 Å, Pd–Pt 3.1 per nm² at 2.90 Å, Co–Pt 4.7 per nm² at 2.94–3.02 Å", "structure": {"cell_A": [[0.0, 5.932, 0.0], [-10.818, 0.0, 0.0], [0.0, 0.0, 38.4]], "symbols": "Si Pt Pt Si Si Pt Pt Si Si Pt Pt Si Si Pt Pt Si Si Pt Pt Si Si Pt Pt Si Si Pt Pt Si Si Pt Pt Si Si Pt Pt Si Si Pt Pt Si Si Pt Pt Si Si Pt Pt Si Si Pt Pt Si Si Pt Pt Si Si Pt Pt Si O Co Pd O O Co Pd O O Co Pd O O Co Pd O O Co Pd O O Co Pd O O Co Pd O O Co Pd O O Co Pd O O Co Pd O O Co Pd O O Co Pd O O Co Pd O O Co Pd O O Co Pd O O Co Pd O O Co Pd O O Co Pd O O Co Pd O O Co Pd O", "substrate_atoms": 60, "positions_from_the_learned_potential_A": [[-6.32, 0.51, 6.54], [-4.52, 1.81, 7.36], [-6.32, 4.21, 7.46], [-4.51, 5.47, 8.3], [-6.32, 2.47, 9.14], [-4.51, 1.11, 10.19], [-6.32, 4.75, 10.28], [-4.51, 3.41, 11.16], [-6.31, 0.49, 12.02], [-4.51, 1.82, 12.99], [-6.31, 4.11, 13.05], [-4.51, 5.44, 14.01], [-6.32, 2.51, 14.86], [-4.53, 1.18, 15.76], [-6.32, 4.83, 15.84], [-4.53, 3.43, 16.86], [-6.35, 0.42, 17.72], [-4.57, 1.7, 18.59], [-6.37, 4.05, 18.66], [-4.47, 5.3, 19.33], [-2.71, 0.51, 6.54], [-0.91, 1.81, 7.36], [-2.71, 4.21, 7.46], [-0.91, 5.47, 8.3], [-2.71, 2.47, 9.14], [-0.91, 1.11, 10.19], [-2.71, 4.75, 10.28], [-0.91, 3.41, 11.16], [-2.7, 0.49, 12.02], [-0.9, 1.82, 12.99], [-2.7, 4.11, 13.05], [-0.9, 5.44, 14.01], [-2.72, 2.52, 14.87], [-0.92, 1.17, 15.76], [-2.72, 4.83, 15.85], [-0.9, 3.43, 16.86], [-2.69, 0.48, 17.72], [-0.81, 1.7, 18.59], [-2.7, 3.94, 18.62], [-0.92, 5.3, 19.33], [-9.93, 0.51, 6.54], [-8.12, 1.81, 7.36], [-9.92, 4.21, 7.46], [-8.12, 5.47, 8.3], [-9.92, 2.47, 9.14], [-8.12, 1.11, 10.19], [-9.92, 4.75, 10.28], [-8.12, 3.41, 11.16], [-9.92, 0.49, 12.02], [-8.11, 1.82, 12.99], [-9.92, 4.11, 13.05], [-8.11, 5.44, 14.01], [-9.93, 2.51, 14.86], [-8.13, 1.17, 15.76], [-9.94, 4.83, 15.84], [-8.12, 3.46, 16.83], [-9.85, 0.42, 17.73], [-8.1, 1.75, 18.59], [-9.84, 4.05, 18.66], [-8.1, 5.51, 19.66], [-4.05, 4.34, 31.86], [-2.7, 3.33, 31.21], [-4.05, 0.24, 31.18], [-4.05, 2.15, 30.64], [-2.7, 3.79, 29.41], [-4.05, 2.68, 28.81], [-2.7, 5.65, 28.79], [-2.7, 1.58, 28.18], [-4.05, 3.24, 26.99], [-2.7, 2.13, 26.37], [-4.05, 5.1, 26.37], [-4.05, 1.02, 25.75], [-2.7, 2.67, 24.56], [-4.05, 1.55, 23.94], [-2.7, 4.52, 23.95], [-2.7, 0.44, 23.33], [-4.03, 2.06, 22.12], [-2.7, 0.98, 21.49], [-4.05, 3.91, 21.54], [-4.1, 5.8, 20.89], [-6.75, 4.34, 31.86], [-5.4, 3.33, 31.21], [-6.75, 0.24, 31.18], [-6.75, 2.15, 30.64], [-5.4, 3.79, 29.41], [-6.75, 2.68, 28.81], [-5.4, 5.65, 28.79], [-5.4, 1.58, 28.18], [-6.75, 3.24, 26.99], [-5.4, 2.13, 26.37], [-6.75, 5.1, 26.37], [-6.75, 1.03, 25.74], [-5.38, 2.7, 24.57], [-6.75, 1.61, 23.94], [-5.4, 4.56, 23.95], [-5.42, 0.48, 23.3], [-6.7, 2.23, 22.13], [-5.41, 1.1, 21.43], [-6.75, 4.08, 21.53], [-6.88, 0.04, 20.84], [-9.46, 4.34, 31.86], [-8.11, 3.33, 31.21], [-9.46, 0.24, 31.18], [-9.46, 2.15, 30.64], [-8.11, 3.79, 29.41], [-9.46, 2.68, 28.81], [-8.11, 5.65, 28.79], [-8.11, 1.58, 28.18], [-9.46, 3.24, 26.99], [-8.11, 2.13, 26.37], [-9.46, 5.1, 26.37], [-9.46, 1.03, 25.74], [-8.11, 2.73, 24.57], [-9.47, 1.61, 23.94], [-8.1, 4.59, 23.94], [-8.11, 0.54, 23.31], [-9.51, 2.23, 22.13], [-8.11, 1.24, 21.52], [-9.47, 4.08, 21.54], [-9.33, 0.04, 20.84], [-1.34, 4.34, 31.86], [-10.81, 3.33, 31.21], [-1.34, 0.24, 31.18], [-1.34, 2.15, 30.64], [-10.81, 3.79, 29.41], [-1.35, 2.68, 28.81], [-10.81, 5.65, 28.79], [-10.81, 1.58, 28.18], [-1.34, 3.24, 26.99], [-10.81, 2.13, 26.37], [-1.34, 5.1, 26.37], [-1.34, 1.02, 25.75], [-0.01, 2.7, 24.57], [-1.34, 1.55, 23.94], [-10.81, 4.56, 23.95], [-10.78, 0.48, 23.3], [-1.36, 2.06, 22.12], [-10.8, 1.1, 21.43], [-1.35, 3.91, 21.54], [-1.29, 5.8, 20.89]], "relaxed_positions_A": [[-6.32, 0.51, 6.54], [-4.52, 1.81, 7.36], [-6.32, 4.21, 7.46], [-4.51, 5.47, 8.3], [-6.32, 2.47, 9.14], [-4.51, 1.11, 10.19], [-6.32, 4.75, 10.28], [-4.51, 3.41, 11.16], [-6.31, 0.49, 12.02], [-4.51, 1.82, 12.99], [-6.31, 4.11, 13.05], [-4.51, 5.44, 14.01], [-6.31, 2.5, 14.85], [-4.5, 1.18, 15.74], [-6.31, 4.82, 15.84], [-4.53, 3.44, 16.85], [-6.37, 0.43, 17.72], [-4.58, 1.7, 18.57], [-6.36, 4.06, 18.67], [-4.47, 5.33, 19.35], [-2.71, 0.51, 6.54], [-0.91, 1.81, 7.36], [-2.71, 4.21, 7.46], [-0.91, 5.47, 8.3], [-2.71, 2.47, 9.14], [-0.91, 1.11, 10.19], [-2.71, 4.75, 10.28], [-0.91, 3.41, 11.16], [-2.7, 0.49, 12.02], [-0.9, 1.82, 12.99], [-2.7, 4.11, 13.05], [-0.9, 5.44, 14.01], [-2.71, 2.52, 14.85], [-0.93, 1.18, 15.74], [-2.71, 4.83, 15.81], [-0.89, 3.44, 16.85], [-2.7, 0.49, 17.71], [-0.81, 1.7, 18.57], [-2.7, 4.01, 18.57], [-0.92, 5.33, 19.34], [-9.93, 0.51, 6.54], [-8.12, 1.81, 7.36], [-9.92, 4.21, 7.46], [-8.12, 5.47, 8.3], [-9.92, 2.47, 9.14], [-8.12, 1.11, 10.19], [-9.92, 4.75, 10.28], [-8.12, 3.41, 11.16], [-9.92, 0.49, 12.02], [-8.11, 1.82, 12.99], [-9.92, 4.11, 13.05], [-8.11, 5.44, 14.01], [-9.93, 2.5, 14.85], [-8.12, 1.17, 15.75], [-9.93, 4.82, 15.84], [-8.12, 3.46, 16.83], [-9.85, 0.43, 17.72], [-8.11, 1.76, 18.59], [-9.85, 4.06, 18.67], [-8.11, 5.53, 19.64], [-4.05, 4.35, 31.86], [-2.7, 3.34, 31.21], [-4.05, 0.25, 31.18], [-4.05, 2.15, 30.64], [-2.7, 3.79, 29.41], [-4.05, 2.69, 28.81], [-2.7, 5.66, 28.78], [-2.7, 1.58, 28.18], [-4.05, 3.25, 26.99], [-2.7, 2.14, 26.37], [-4.05, 5.1, 26.37], [-4.05, 1.03, 25.75], [-2.7, 2.67, 24.56], [-4.05, 1.56, 23.93], [-2.7, 4.54, 23.97], [-2.7, 0.45, 23.32], [-4.03, 2.09, 22.12], [-2.7, 1.04, 21.46], [-4.04, 3.94, 21.59], [-4.1, 5.82, 20.92], [-6.75, 4.35, 31.86], [-5.4, 3.34, 31.21], [-6.75, 0.25, 31.18], [-6.75, 2.15, 30.64], [-5.4, 3.79, 29.41], [-6.75, 2.69, 28.81], [-5.4, 5.66, 28.78], [-5.4, 1.58, 28.18], [-6.75, 3.25, 26.99], [-5.4, 2.14, 26.37], [-6.75, 5.1, 26.37], [-6.76, 1.03, 25.74], [-5.38, 2.7, 24.57], [-6.75, 1.62, 23.94], [-5.41, 4.57, 23.96], [-5.43, 0.49, 23.31], [-6.7, 2.24, 22.12], [-5.41, 1.12, 21.41], [-6.75, 4.08, 21.55], [-6.88, 0.03, 20.86], [-9.46, 4.35, 31.86], [-8.11, 3.34, 31.21], [-9.46, 0.25, 31.18], [-9.46, 2.15, 30.64], [-8.11, 3.79, 29.41], [-9.46, 2.69, 28.81], [-8.11, 5.66, 28.78], [-8.11, 1.58, 28.18], [-9.46, 3.25, 26.99], [-8.11, 2.14, 26.37], [-9.46, 5.1, 26.37], [-9.46, 1.03, 25.74], [-8.11, 2.73, 24.56], [-9.47, 1.62, 23.94], [-8.11, 4.6, 23.94], [-8.11, 0.54, 23.31], [-9.51, 2.24, 22.12], [-8.11, 1.25, 21.49], [-9.46, 4.08, 21.55], [-9.34, 0.03, 20.86], [-1.34, 4.35, 31.86], [-10.81, 3.34, 31.21], [-1.34, 0.25, 31.18], [-1.34, 2.15, 30.64], [-10.81, 3.79, 29.41], [-1.35, 2.69, 28.81], [-10.81, 5.66, 28.78], [-10.81, 1.58, 28.18], [-1.34, 3.25, 26.99], [-10.81, 2.14, 26.37], [-1.34, 5.1, 26.37], [-1.34, 1.03, 25.75], [-0.01, 2.7, 24.57], [-1.34, 1.56, 23.93], [-10.81, 4.57, 23.96], [-10.78, 0.49, 23.31], [-1.36, 2.09, 22.12], [-10.8, 1.12, 21.41], [-1.35, 3.94, 21.59], [-1.29, 5.82, 20.92]], "largest_force_eV_per_A": 0.02}, "run_times": ["structure search with the learned potential PET-MAD and D3 (140 atoms): 258 s on 16 vCPUs (AMD EPYC).", "r²SCAN+rVV10 relaxation of a slab in our DFT code, 3 runs (60 to 140 atoms): 121 to 514 s each on 16 vCPUs (Intel Xeon).", "r²SCAN+rVV10 single point of a slab in our DFT code, 3 runs (60 to 140 atoms): 211 to 716 s each on 16 vCPUs (Intel Xeon)."]}